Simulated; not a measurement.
{"title": "CCl₄ breaking its C–Cl bond, on bare Ni(100)", "sort": "an etchant's dissociation", "process": "chemical etching, by neutral molecules or atoms in a vacuum, with no ions, light or solvent", "equation": "the surface + CCl₄(g) → CCl (on 4 Ni) + 3 Cl (each on 4 Ni)", "notation": "A star marks an atom that is bound to the rest of the solid, a dot a dangling bond, and (g) one molecule or atom in the gas.", "surface": "bare Ni(100).", "molecules": ["CCl₄, carbon tetrachloride"], "series": [{"series": "A molecule breaks one of its bonds on a bare surface (the surface: bare Ni(100))", "what_changes": "the etchant", "here": "CCl₄"}, {"series": "A molecule breaks one of its bonds on a bare surface (the etchant: CCl₄)", "what_changes": "the surface and its site", "here": "bare Ni(100)"}], "method": {"slab": "The slab was cut from the bulk crystal, with 4 atomic layers. The lowest 2 are held at the bulk's places. For this record DFT relaxed all but the 32 held atoms of the slab's 64 (Ni₆₄), in a periodic cell of 9.80 by 9.80 Å at 90° (0.96 nm²) that is 25 Å high.", "dft": "Plane-wave PAW DFT, with a cutoff of 510 eV (around which the plane waves fade out), a 3×3 mesh of k-points centred on Γ, Gaussian smearing of 0.2 eV and a dipole correction. Each gas is one molecule in a box, at the same cutoff. Structures were converged on r²SCAN+rVV10's own forces, to 0.03 eV/Å unless a doubt says otherwise, by our optimiser, in which a learned potential only chooses the next point. Each energy is then a single point with a search for lower electronic states, magnetic ones included. That search keeps the metal's magnetic order.", "search": "Paths were searched with the potential PET-MAD (PET-MAD-S 1.6, learned from r²SCAN without spin), with D3(BJ) added. From 3 choices of reacting atoms it relaxed 80 poses with the bonds half made, tried to climb from 12 of them to saddles, and drove the bonds from 10 other starts, and found 10 paths, repeats included. The choices were of these sorts: with only Cl drawn to Ni; with Cl drawn to Ni and C to Ni. One of the lowest paths was then tried in DFT. A lower path, or another reaction altogether, may exist. Any barrier between the gas and the path's start wasn't searched for in DFT. Beside those counts, a second search from 29 new starts, with another learned potential, offered DFT no further path. The lowest product was sought from poses of the whole gas, and then by 586 relaxations in another learned potential, with the fragments set down at random sites or as in like cases' products. DFT relaxed 4 of the forms that those searches gave. The times that are listed leave out those searches' runs on the potentials.", "zero_point_terms": "They are harmonic, from the vibrations of 6 atoms at and around the reacting bonds, with all the others held.", "warnings": "The optimiser's points go through the program's interface for dynamics, which can warn of a trajectory's energy whenever the search jumps to an unrelated structure. A real change of electronic state at a given structure shows against its single point, and is then listed as a doubt."}, "known_errors": ["This sort of step hasn't been checked against measurements. Where 17 saddles from the same search were set against experiments, mostly for small molecules on silicon and metals, r²SCAN+rVV10's energy from the gas was off by 0.38 eV on average (70% of their mean size), and too low in 16. In a related check of 14 measured bonds of H, O, Cl and I atoms to metals, r²SCAN+rVV10 overbound by a mean 12% (28% in the four with a halogen), where RPBE erred by 5%.", "In a random 44 steps with a whole barrier, a harder search from another seed moved that by a mean 0.04 eV (3%), and lowered no highest saddle by over 0.05 eV, but in two it found only a barrier 0.3 or 0.5 eV (5 or 48%) higher. Of eight with a partial or stray path, it lowered one by 1.05 eV (75% of those barriers' mean). Of 11 with no barrier, it gave a saddle in one. ", "Energies are electronic ones, extrapolated to no smearing, with no zero-point, thermal or entropy terms and no spin–orbit coupling. They hold for this slab and coverage, and the slab's size wasn't varied for this case."], "doubts": ["Some of these results are doubtful; see the notes after them."], "reacting_bonds": {"mechanism_searched": "One C–Cl bond parts. The halves were drawn towards open atoms of the surface, but are free to end anywhere, or to part further.", "site_and_mechanism": "with only Cl drawn to Ni", "bonds_to_break": ["Cl66–C65"], "pairs_that_the_search_drew_together": ["Ni49–Cl66"]}, "outcome": "No barrier was found along this path. DFT followed it downhill to the reacted state. It starts 0.28 eV below the reactants apart, with the gas's nearest atom 3.5 Å from one of the surface's. The lowest product found with no other bond of the gas parted is CCl₃ (on 3 Ni) + Cl (on 4 Ni).", "values": [{"quantity": "barrier from the path's start to its end", "definition": "No saddle was found, in r²SCAN+rVV10. The other methods didn't test that.", "eV": {"r²SCAN+rVV10": 0.0}}, {"quantity": "reaction energy", "definition": "The energy of the path's end less that of the reactants apart. It's negative where the step releases energy. The product is the minimum in which this path ends, and may not be the lowest.", "eV": {"r²SCAN+rVV10": -9.01, "rev-vdW-DF2": -7.63, "RPBE": -5.81}, "zero_point_term_to_add_eV": {"r²SCAN+rVV10": -0.03}}, {"quantity": "reaction energy to the lowest product found, with no further reaction", "definition": "The energy of the same bond's splitting, to the lowest product of a separate search over sites and conformers, which a learned potential proposed and DFT relaxed. No path to that product was calculated. This case's series take this value. In it C65 is bonded to Cl68, Ni58, Cl67 and Cl69; Cl66 is bonded to Ni49, Ni50, Ni61 and Ni62. The path's own product is lower, but has reacted further.", "eV": {"r²SCAN+rVV10": -4.35, "rev-vdW-DF2": -3.49, "RPBE": -1.97}}], "states": {"about": "All of these are r²SCAN+rVV10's, unless a key names another method. An atom's number is its place in the cell, and a bonded neighbour is any atom within about 1.3 times the sum of the covalent radii, which at a saddle can be a mere contact. Energies count from the surface before the step, with any arriving gas far away. Atoms' moments are Hirshfeld's. Where a molecule has no bound empty level, its LUMO is a state of its box. A d band's centre is taken from 10 eV below the Fermi level to 5 eV above. The dipole is the whole cell's, and is positive where its positive end is on top.", "in_order": [{"state": "the surface before the step", "is": "a minimum", "bonded_neighbours_Å": {"Ni49": "8 Ni at 2.41 to 2.45"}, "bader_charges_e": {"Ni49": -0.01}, "moments_muB": {"cell": 48.78, "Ni49": 0.77}, "work_function_eV": 5.03, "d_band_centres_from_the_fermi_level_eV": {"Ni49": -1.76}, "cell's_moment_by_method_muB": {"r²SCAN+rVV10": 48.8, "rev-vdW-DF2": 42.5, "RPBE": 43.7}, "dipole_e_Å": 0.0}, {"state": "the arriving gas", "is": "a molecule of CCl₄", "lengths_Å": {"Cl66–C65": 1.77}, "bonded_neighbours_Å": {"C65": "Cl67 1.77, Cl68 1.77, Cl66 1.77, Cl69 1.77", "Cl66": "C65 1.77"}, "bader_charges_e": {"C65": 0.54, "Cl66": -0.13}, "homo_lumo_gap_eV": {"r²SCAN+rVV10": 5.31}}, {"state": "the path's start", "is": "no minimum, but the point from which DFT's free relaxation began, as the potential's search placed it", "energy_eV": -0.28, "lengths_Å": {"Cl66–C65": 1.78, "Ni49–Cl66": 3.54}}, {"state": "the path's end", "is": "a minimum", "energy_eV": -9.01, "lengths_Å": {"Cl66–C65": 3.72, "Ni49–Cl66": 2.49}, "bonded_neighbours_Å": {"Ni49": "C65 1.93, 8 Ni at 2.39 to 2.50, Cl66 2.49", "C65": "Cl67 1.77, Ni64 1.90, Ni61 1.90, Ni52 1.93, Ni49 1.93", "Cl66": "Ni54 2.31, Ni50 2.32, Ni53 2.41, Ni49 2.49"}, "bader_charges_e": {"Ni49": 0.26, "C65": -0.45, "Cl66": -0.53, "sum over the atoms from the gas": -2.26}, "moments_muB": {"cell": 47.7, "Ni49": 0.53, "C65": -0.06, "Cl66": 0.09}, "work_function_eV": 5.03, "dipole_e_Å": 0.01, "other_bonds_since_the_reactants": "Ni49–C65, Ni50–Cl66, Ni51–Cl68, Ni52–C65, Ni52–Cl68, Ni53–Cl66, Ni53–Cl69, Ni54–Cl66 and 7 more formed, and C65–Cl68 and C65–Cl69 parted"}]}, "structures": {"about": "Positions in Å of the reacting groups and the atoms that hold them, with the vacuum along +z. The minima and saddles are r²SCAN+rVV10's. The slab is periodic in its plane, so two bonded atoms may be printed a cell apart.", "the path's start": "Ni49 4.90 4.90 11.19; Ni50 4.90 7.35 11.18; Ni51 4.90 0.00 11.18; Ni52 4.90 2.45 11.18; Ni53 7.35 4.90 11.18; Ni54 7.35 7.35 11.18; Ni55 7.35 0.00 11.18; Ni56 7.35 2.45 11.18; Ni57 0.00 4.90 11.18; Ni60 0.00 2.45 11.18; Ni61 2.45 4.90 11.18; Ni64 2.45 2.45 11.18; C65 5.97 4.07 16.21; Cl66 5.37 4.80 14.69; Cl67 7.04 5.22 17.03; Cl68 6.87 2.60 15.82; Cl69 14.40 3.68 17.25", "the path's end": "Ni49 4.85 4.87 11.24; Ni50 4.85 7.36 11.22; Ni51 4.85 -0.01 11.22; Ni52 4.85 2.48 11.24; Ni53 7.33 4.91 11.26; Ni54 7.40 7.38 11.21; Ni55 7.40 -0.03 11.21; Ni56 7.33 2.45 11.26; Ni57 0.04 4.95 11.21; Ni60 0.04 2.40 11.21; Ni61 2.45 4.89 11.20; Ni64 2.45 2.46 11.20; C65 3.60 3.68 12.10; Cl66 6.14 6.30 12.82; Cl67 3.55 3.68 13.87; Cl68 6.14 1.05 12.82; Cl69 8.75 3.68 12.81"}, "notes_on_the_results": {"doubts": ["By the path's end, C65–Cl68 and C65–Cl69 parted too. The search didn't ask for that, and the energies include it."]}, "run_times": ["search for the step's paths with the learned potential PET-MAD and D3(BJ) (69 atoms): 672 s on 16 vCPUs (Intel Xeon).", "starts for a second search with the learned potential PET-MAD and D3(BJ) (69 atoms): 202 s on 8 vCPUs (Intel Xeon).", "searches for saddles and their ends with a learned potential, and not DFT (69 atoms): 127 s on one shared H100.", "r²SCAN+rVV10 relaxation, with the learned potential PET-MAD choosing the steps, 6 runs (64 to 69 atoms): 1,815 to 3,654 s each on 16 vCPUs (AMD EPYC, AMD EPYC 9755).", "r²SCAN+rVV10 single point, with a search for lower electronic states, 8 runs (64 to 69 atoms): 754 to 3,705 s each on 16 vCPUs (AMD EPYC, AMD EPYC 9755, Intel Xeon, Intel Xeon 6975P-C).", "r²SCAN+rVV10 relaxation of a molecule in the DFT code, with the learned potential PET-MAD choosing the steps (5 atoms): 13 s on 8 vCPUs (AMD EPYC).", "r²SCAN+rVV10 single point of a molecule in the DFT code, with a search for lower electronic states (5 atoms): 16 s on 8 vCPUs (AMD EPYC).", "r²SCAN+rVV10 search for saddles and their ends in the DFT code, with the learned potential PET-MAD choosing the steps (69 atoms): 18,935 s on 16 vCPUs (Intel Xeon).", "rev-vdW-DF2 single point, with a search for lower electronic states, 3 runs (64 to 69 atoms): 261 to 347 s each on 16 vCPUs (AMD EPYC 9755, Intel Xeon).", "RPBE single point, with a search for lower electronic states, 3 runs (64 to 69 atoms): 301 to 383 s each on 16 vCPUs (AMD EPYC 9755, Intel Xeon).", "rev-vdW-DF2 single point of a molecule in the DFT code, with a search for lower electronic states (5 atoms): 15 s on 8 vCPUs (AMD EPYC).", "RPBE single point of a molecule in the DFT code, with a search for lower electronic states (5 atoms): 16 s on 8 vCPUs (Intel Xeon).", "r²SCAN+rVV10 force constants by finite differences in the DFT code, 2 runs (64 to 69 atoms): 2,151 to 4,094 s each on 16 vCPUs (AMD EPYC, Intel Xeon).", "r²SCAN+rVV10 force constants by finite differences in the DFT code (5 atoms): 65 s on 8 vCPUs (AMD EPYC)."]}